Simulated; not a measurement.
{"formula": "Ca2Pt4CuAl3", "space_group": "P-4m2", "property": "orbital make-up of the electronic states", "method": {"name": "r²SCAN, with Löwdin's projections of the states", "program": "our DFT code", "known_error": "In our tests on 61 crystals, our DFT code and VASP agreed within 0.05 eV on a centre and 1 point on a share nine times in ten, but another choice of orbitals often changes a share by 10 to 60% of itself, and typically moves a centre by 0.1 eV, or by 0.3 for an early metal's d and 0.7 for a metal's p."}, "notes": ["Our DFT code projects the states on free atoms' orbitals, made orthogonal by Löwdin's method, and our own script averages over energy, so counts and shares are approximate.", "A shell's centre is the mean energy of the middle 80% of its filled states, over all its element's atoms, and its marks are the means around their 10% and 90% points. Its count includes its share of the bonds, so a formally empty shell has one too.", "Energies are from the Fermi level, and states are counted down to −12 eV, or −17 for Al 3p. A shell may have gaps between its marks, so its centre is a mean and needn't be a level. Weight in a distant band can pull a mark far out, and the centre too.", "Densities of states are of both spins, and are converged to about 5%, except beside narrow peaks and in dips. Those at the Fermi level are averaged over about 0.1 eV, so beside a steep edge they take in its tail.", "The rest of the states lies in shells that aren't named, such as most elements' outer s, or in no orbital, as between the atoms. Most metals' empty p shells aren't projected on, so their neighbours' counts and shares take in part of that weight.", "The empty d shell of Ca is projected on for the shares, and not for the counts.", "The d shell of Ca is wide enough to take in part of the neighbours' states, so its weight at the Fermi level can be too high.", "These states are calculated without spin–orbit coupling, which would split Pt 5d."], "structure": {"cell": {"a": 4.119, "c": 10.706}, "sites": [["Ca", "2g", 0, 0.5, 0.2592], ["Pt", "1a", 0, 0, 0], ["Pt", "1b", 0.5, 0.5, 0], ["Pt", "2g", 0, 0.5, 0.6398], ["Cu", "1c", 0.5, 0.5, 0.5], ["Al", "1d", 0, 0, 0.5], ["Al", "2g", 0, 0.5, 0.8688]], "relaxed_in": "r²SCAN", "starting_structure": "a calculated one from the Alexandria database"}, "values": {"filled_shells": {"Pt 5d": {"electrons_per_atom": 9.2, "centre_eV": -3.84, "lower_mark_eV": -5.5, "upper_mark_eV": -2.2}, "Cu 3d": {"electrons_per_atom": 9.8, "centre_eV": -2.71, "lower_mark_eV": -4.3, "upper_mark_eV": -1.6}, "Al 3p": {"electrons_per_atom": 2.3, "centre_eV": -3.56, "lower_mark_eV": -6.4, "upper_mark_eV": -0.6}}, "states_at_the_fermi_level_per_eV_per_atom": 0.36, "mean_states_per_eV_per_atom_in_ranges_from_the_fermi_level": {"−1.5 to 0 eV": 0.34, "−0.3 to 0 eV": 0.36, "0 to 0.3 eV": 0.36, "0 to 1.5 eV": 0.44}, "shares_at_the_fermi_level_percent": {"Al 3p": 35, "Pt 5d": 20, "Ca 3d": 16, "Cu 3d": 4, "the rest": 25}, "states_at_the_fermi_level_per_eV_per_atom_of_its_element": {"Ca 3d": 0.29, "Pt 5d": 0.18, "Cu 3d": 0.14, "Al 3p": 0.42}}, "ground_state": {"method": "r²SCAN", "program": "our DFT code", "energy_above_hull_meV_per_atom": 35, "magnetic_order": "none"}, "notes_on_the_results": {"notes": ["Within 1.5 eV of the Fermi level the density of states, per eV and atom and averaged over about 0.1 eV, is highest (0.52) at −1.30 eV. Within 1.5 eV of the Fermi level it is lowest (0.23) at −0.75 eV."]}, "run_times": {"this_property": ["Our DFT code, r²SCAN single point with density of states, 2 runs (10 atoms, 324 k-points, 1,536-point k-mesh for the density of states): 22 to 26 s each on 16 vCPUs (AMD EPYC).", "Of these, the runs added for the analysis of the shells (methods run: r²SCAN) used 5.9 vCPU-minutes.", "Of these, the runs added for the analysis of the Fermi level (methods run: r²SCAN) used 6.9 vCPU-minutes.", "A calculation may also rest on runs that weren't added for it."]}}